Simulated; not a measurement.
{"material": "amorphous SiO₂/largely crystalline HfO₂ with an oxide layer of 50% Nb and 50% Tm", "family": "dipole layers between amorphous silica and largely crystalline hafnia", "design": {"dopant": "Tm", "codopant": "Nb", "share": 50}, "added_cations_1e14_per_cm2": {"Nb": 3.63, "Tm": 3.63}, "method": "Learned potentials made this structure. NEP89 quenched the two films, and PET-MAD relaxed them, and then, with every mass set to 25 u, melted the middle of the stack at 5000 K, held it at 3200 K for 4.5 ps, cooled it to 1400 K in 9 ps and then to 100 K, and relaxed it. r²SCAN in our DFT code at 500 eV (PAW, Γ point, dipole correction) then relaxed it for up to 12 steps, towards 0.12 eV/Å. Atoms tagged 0 stayed where the potentials put them, and those tagged 2 moved as one body. The undoped stacks' and crystalline oxides' values were calculated beforehand in our DFT code, with the same PAW files. A threshold shift is the vacuum step of a blank, which is the same stack with a layer of HfO₂, less this stack's. The learned potential is poor for open 4f shells, so it melted Lu in place of Tm, and only the DFT relaxation tells the two apart. There Tm is trivalent, with its 4f electrons held in the core, so their levels are left out of the gap.", "check_against_measurements": "This method missed its check: for six elements, differences between mean shifts were 0.32 V off, where 0.25 was allowed and predicting no change gives 0.44. That supports a large change's direction, and not its size. The other quantities are unchecked. No measured shift was compared for Nb. No measured shift was compared for Tm.", "limits": "There is no silicon channel, gate metal or fixed charge, and the layer was put at the interface by hand. The potentials have no explicit long-range electrostatics. PET-MAD's energies favour large dipoles more than r²SCAN's do, so it probably exaggerates differences between layers. The slab's free faces can set its gap. The melt's height is fixed by an assumed volume for each oxide, which the added thickness mostly repeats.", "note": "This is one small glass. Its step scatters from glass to glass by 0.6 to 1.2 V, depending on the layer, so only the mean of many is a prediction. A state's shares are as our DFT code divides it among the atoms, and another division would give other shares.", "caution": "Some of these results are doubtful; see the notes after them.", "zero_of_the_shifts": "The blank only adds HfO₂ to HfO₂, which should shift nothing, yet its vacuum step lies 0.26 ± 0.05 V from that of the stack with no layer, for an unknown cause. So the zero of these shifts is unsure by about that much, and those from the blank were mostly more negative than the measured ones. This layer's mean shift is negative from the blank and positive from the stack with no layer, so the calculation doesn't show which way it moves a threshold.", "threshold_shift_of_all_cells_V": {"mean": -0.153, "standard_error": 0.073, "cells": 128, "mean_from_the_stack_with_no_layer": 0.112}, "r2SCAN": {"vacuum_step_hafnia_less_silica_eV": -1.264, "slab_gap_eV": 3.24, "highest_filled_state_shares": {"O": 0.95, "Si": 0.02, "Hf": 0.01, "Nb": 0.01, "Tm": 0.01}, "lowest_empty_state_shares": {"O": 0.31, "Si": 0.0, "Hf": 0.05, "Nb": 0.64, "Tm": 0.0}, "threshold_shift_V": -0.558, "largest_force_left_eV_per_angstrom": 1.131, "dopants": {"Nb": {"effective_coordination_number": 4.79, "oxygen_bond_angstrom": 1.937, "share_of_its_oxygens_on_Si": 0.33, "share_of_its_oxygens_on_Hf": 0.48}, "Tm": {"effective_coordination_number": 5.81, "oxygen_bond_angstrom": 2.235, "share_of_its_oxygens_on_Si": 0.23, "share_of_its_oxygens_on_Hf": 0.68}}, "Si_O_Si_bridges": 43, "oxygens_on_one_Si": 10, "O_O_bonds": 0}, "structure_from_the_learned_potentials": {"cell_angstrom": [10.5, 10.5, 29.0], "elements": "O O Si O O O O O O Si Si Si Si O O Si O Si O O O Si Si O O Si O O Si O O O O Si O Si Si O O Si O O O O O O O O Si O O O Si O O O O Si Si Si Si O Si Si O O O O O Si O O Hf O O Hf O Hf Hf O O O Hf Hf O O Hf O Hf O Hf O O O Hf O Hf O O O O O Hf O O O O O O O O O O O O O O O O Hf O O Hf Hf O O O Hf O O Hf Hf O O O Hf O O Hf Hf O Hf Hf Hf O O O O O Nb Tm O O Tm O O Tm O O O Tm Nb O O O O Nb Nb", "tags": "110010010100100011101110111010101001111001101001011001010110000100111010212121212121211122222212111112212222111211112111111211222211222212212122111111111111111111111111", "positions_angstrom": [[0.598, 1.724, 12.305], [4.159, 8.787, 9.657], [0.344, 5.976, 6.015], [9.718, 9.804, 5.204], [4.818, 2.749, 10.67], [4.152, 6.838, 7.702], [7.251, 0.693, 5.088], [8.359, 4.956, 14.28], [0.529, 8.757, 7.322], [6.472, 9.02, 10.773], [0.458, 9.596, 8.694], [3.5, 6.407, 6.275], [6.898, 6.064, 10.156], [6.832, 5.11, 6.565], [0.654, 3.058, 7.747], [5.507, 4.121, 6.434], [6.674, 10.178, 9.609], [9.069, 9.996, 11.252], [9.104, 3.466, 11.81], [6.113, 8.684, 7.708], [1.763, 2.333, 10.071], [5.683, 3.553, 9.531], [10.146, 2.974, 12.976], [4.323, 5.068, 5.818], [1.261, 10.115, 14.77], [2.806, 9.061, 10.546], [3.94, 4.483, 12.486], [5.189, 3.599, 7.942], [0.582, 2.1, 8.998], [5.562, 2.706, 5.562], [7.475, 5.852, 11.661], [8.28, 10.356, 7.291], [5.398, 9.264, 11.984], [6.818, 10.139, 7.974], [4.544, 0.043, 5.172], [1.981, 1.526, 11.473], [4.42, 2.929, 12.244], [3.023, 8.204, 11.927], [9.731, 9.622, 9.804], [5.759, 1.071, 5.725], [3.595, 9.379, 7.322], [7.929, 5.703, 8.948], [7.186, 2.982, 9.857], [9.48, 6.137, 6.945], [3.102, 2.058, 12.469], [8.721, 3.647, 7.295], [3.735, 7.748, 5.313], [1.582, 8.755, 9.553], [0.486, 8.895, 5.688], [9.636, 2.345, 9.58], [0.603, 3.934, 13.792], [1.92, 6.02, 6.493], [4.563, 8.34, 8.126], [8.368, 0.974, 11.296], [1.916, 9.595, 5.244], [5.617, 5.102, 9.984], [0.292, 7.362, 5.119], [4.36, 8.368, 12.892], [5.052, 2.464, 15.129], [8.717, 0.44, 5.82], [3.476, 9.358, 5.694], [0.119, 4.393, 5.536], [10.071, 3.192, 6.531], [8.495, 2.462, 10.673], [9.642, 1.796, 5.818], [0.574, 0.648, 8.318], [10.229, 7.714, 16.312], [2.472, 0.056, 11.063], [6.42, 9.366, 16.119], [8.234, 5.179, 7.432], [10.018, 9.837, 12.561], [5.866, 0.78, 7.321], [6.643, 5.957, 22.385], [5.031, 6.891, 13.169], [4.894, 7.071, 22.094], [4.547, 9.705, 16.214], [6.642, 4.584, 23.857], [4.974, 9.623, 19.784], [1.396, 3.294, 23.485], [5.113, 8.224, 18.276], [3.145, 4.585, 23.856], [4.855, 2.876, 18.28], [8.394, 8.544, 23.481], [10.027, 6.559, 17.997], [1.397, 9.799, 21.899], [3.046, 8.479, 19.797], [4.891, 4.335, 19.801], [1.812, 3.132, 17.882], [3.143, 5.957, 22.383], [3.143, 9.834, 23.857], [10.144, 0.711, 22.381], [10.144, 4.587, 23.858], [3.144, 2.144, 23.912], [6.644, 7.394, 23.91], [1.402, 9.688, 19.846], [1.395, 4.548, 21.902], [10.142, 1.654, 18.145], [10.075, 0.312, 20.264], [5.861, 5.2, 14.757], [4.345, 1.066, 15.538], [2.965, 8.442, 16.906], [8.392, 4.549, 21.902], [8.394, 3.293, 23.485], [8.283, 2.829, 17.987], [10.144, 2.145, 23.909], [3.143, 7.393, 23.908], [4.894, 1.822, 22.095], [10.144, 7.396, 23.909], [8.446, 0.27, 18.312], [8.968, 10.035, 15.3], [10.071, 5.646, 20.132], [8.392, 9.798, 21.897], [4.925, 5.672, 18.204], [8.36, 8.103, 18.132], [6.685, 3.182, 19.935], [3.208, 0.453, 20.265], [8.393, 7.073, 22.094], [6.346, 2.719, 16.09], [6.89, 8.541, 20.032], [8.102, 8.322, 15.988], [3.265, 5.765, 20.2], [6.486, 0.557, 20.119], [6.566, 1.801, 18.423], [6.644, 0.708, 22.385], [6.524, 5.753, 20.286], [4.736, 0.33, 18.109], [10.143, 9.837, 23.851], [1.395, 8.544, 23.481], [4.894, 9.795, 21.9], [1.395, 1.825, 22.094], [8.536, 4.126, 19.834], [3.145, 1.833, 18.661], [4.895, 4.546, 21.9], [6.645, 2.144, 23.911], [6.644, 9.835, 23.856], [4.894, 8.541, 23.484], [10.219, 3.021, 19.661], [8.394, 1.824, 22.094], [3.144, 0.708, 22.386], [3.361, 7.008, 18.463], [1.394, 7.074, 22.093], [6.665, 6.888, 18.579], [10.143, 5.959, 22.386], [4.895, 3.292, 23.483], [6.338, 7.565, 10.062], [3.81, 3.639, 15.217], [10.046, 4.93, 16.757], [7.174, 6.575, 16.519], [1.531, 6.195, 18.159], [10.154, 0.32, 14.222], [1.443, 4.444, 19.695], [0.02, 1.952, 16.262], [3.186, 3.152, 20.139], [7.841, 4.434, 16.322], [7.894, 8.938, 11.52], [2.604, 6.197, 14.848], [1.637, 8.115, 15.363], [3.932, 8.929, 14.354], [7.84, 7.696, 14.072], [10.32, 8.429, 19.486], [1.054, 3.768, 15.875], [7.184, 6.089, 13.539], [8.206, 5.436, 18.378], [1.421, 0.506, 18.348], [5.422, 2.543, 13.481], [9.276, 2.011, 13.957], [4.058, 5.288, 14.177], [8.597, 9.456, 19.673]]}, "structure_after_r2SCAN": {"cell_angstrom": [10.5, 10.5, 29.0], "elements": "O O Si O O O O O O Si Si Si Si O O Si O Si O O O Si Si O O Si O O Si O O O O Si O Si Si O O Si O O O O O O O O Si O O O Si O O O O Si Si Si Si O Si Si O O O O O Si O O Hf O O Hf O Hf Hf O O O Hf Hf O O Hf O Hf O Hf O O O Hf O Hf O O O O O Hf O O O O O O O O O O O O O O O O Hf O O Hf Hf O O O Hf O O Hf Hf O O O Hf O O Hf Hf O Hf Hf Hf O O O O O Nb Tm O O Tm O O Tm O O O Tm Nb O O O O Nb Nb", "tags": "110010010100100011101110111010101001111001101001011001010110000100111010212121212121211122222212111112212222111211112111111211222211222212212122111111111111111111111111", "positions_angstrom": [[0.586, 1.772, 12.397], [4.15, 8.81, 9.639], [0.344, 5.976, 6.015], [9.718, 9.804, 5.204], [4.764, 2.63, 10.501], [4.152, 6.838, 7.702], [7.251, 0.693, 5.088], [9.015, 4.958, 13.71], [0.529, 8.757, 7.322], [6.552, 9.012, 10.715], [0.458, 9.596, 8.694], [3.5, 6.407, 6.275], [6.917, 6.047, 10.172], [6.832, 5.11, 6.565], [0.654, 3.058, 7.747], [5.507, 4.121, 6.434], [6.703, 10.197, 9.594], [9.118, 10.029, 11.249], [9.239, 3.526, 11.579], [6.113, 8.684, 7.708], [1.673, 2.326, 10.105], [5.688, 3.539, 9.507], [10.16, 3.288, 12.908], [4.323, 5.068, 5.818], [1.469, 10.012, 14.437], [2.801, 9.051, 10.532], [4.252, 4.341, 12.412], [5.189, 3.599, 7.942], [0.545, 2.089, 8.982], [5.562, 2.706, 5.562], [7.532, 5.896, 11.649], [8.28, 10.356, 7.291], [5.452, 9.264, 11.885], [6.818, 10.139, 7.974], [4.544, 0.043, 5.172], [1.932, 1.517, 11.49], [4.502, 2.749, 12.101], [3.083, 8.108, 11.856], [9.727, 9.636, 9.777], [5.759, 1.071, 5.725], [3.595, 9.379, 7.322], [7.927, 5.693, 8.941], [7.175, 2.976, 9.863], [9.48, 6.137, 6.945], [3.103, 2.064, 12.426], [8.721, 3.647, 7.295], [3.735, 7.748, 5.313], [1.574, 8.74, 9.552], [0.486, 8.895, 5.688], [9.549, 2.224, 9.446], [0.992, 4.051, 13.398], [1.92, 6.02, 6.493], [4.563, 8.34, 8.126], [8.373, 0.994, 11.31], [1.916, 9.595, 5.244], [5.637, 5.074, 10.007], [0.292, 7.362, 5.119], [4.498, 8.264, 12.714], [5.279, 2.177, 14.853], [8.717, 0.44, 5.82], [3.476, 9.358, 5.694], [0.119, 4.393, 5.536], [10.071, 3.192, 6.531], [8.505, 2.442, 10.613], [9.642, 1.796, 5.818], [0.574, 0.648, 8.318], [10.609, 7.597, 15.767], [2.429, 0.026, 11.108], [6.744, 9.295, 15.444], [8.234, 5.179, 7.432], [10.126, 9.958, 12.495], [5.866, 0.78, 7.321], [7.064, 5.776, 21.719], [5.252, 6.857, 13.101], [5.315, 6.89, 21.428], [4.89, 9.486, 15.893], [7.063, 4.403, 23.191], [5.435, 9.359, 19.193], [1.817, 3.113, 22.819], [5.485, 8.049, 17.518], [3.566, 4.404, 23.19], [5.28, 2.678, 17.679], [8.816, 8.363, 22.815], [10.383, 6.319, 17.323], [1.818, 9.618, 21.232], [3.512, 8.254, 19.233], [5.3, 4.131, 19.137], [2.096, 2.863, 17.372], [3.564, 5.776, 21.716], [3.565, 9.653, 23.191], [10.565, 0.53, 21.715], [10.565, 4.406, 23.192], [3.566, 1.963, 23.246], [7.066, 7.212, 23.244], [1.834, 9.466, 19.171], [1.817, 4.367, 21.235], [10.729, 1.575, 17.52], [10.536, 0.156, 19.585], [6.4, 4.764, 14.35], [4.416, 0.909, 15.385], [3.15, 8.358, 16.546], [8.814, 4.368, 21.236], [8.816, 3.112, 22.818], [8.782, 2.514, 17.348], [10.565, 1.964, 23.243], [3.564, 7.212, 23.241], [5.315, 1.641, 21.428], [10.565, 7.215, 23.243], [8.815, -0.021, 17.72], [9.292, 10.337, 15.162], [10.392, 5.497, 19.399], [8.814, 9.617, 21.231], [5.298, 5.488, 17.54], [8.746, 7.842, 17.515], [7.114, 2.974, 19.282], [3.604, 0.263, 19.613], [8.815, 6.892, 21.427], [6.716, 2.25, 15.64], [7.25, 8.273, 19.357], [8.569, 8.46, 15.46], [3.677, 5.571, 19.554], [6.963, 0.311, 19.551], [6.997, 1.557, 17.826], [7.065, 0.527, 21.718], [6.998, 5.55, 19.585], [5.267, 0.145, 17.638], [10.564, 9.656, 23.184], [1.816, 8.363, 22.815], [5.315, 9.614, 21.234], [1.817, 1.644, 21.428], [8.893, 3.984, 19.115], [3.585, 1.609, 18.028], [5.316, 4.365, 21.233], [7.066, 1.962, 23.244], [7.066, 9.654, 23.19], [5.316, 8.36, 22.817], [10.594, 2.879, 19.086], [8.815, 1.643, 21.427], [3.565, 0.527, 21.719], [3.721, 6.811, 17.842], [1.815, 6.892, 21.426], [7.048, 6.66, 17.851], [10.564, 5.778, 21.719], [5.316, 3.112, 22.817], [6.352, 7.554, 10.036], [4.203, 3.46, 15.024], [10.52, 4.642, 16.192], [7.554, 6.62, 15.565], [1.92, 5.947, 17.532], [10.558, 0.584, 14.096], [1.832, 4.268, 19.072], [0.688, 1.83, 15.565], [3.598, 2.971, 19.476], [8.43, 3.76, 15.515], [7.952, 8.951, 11.478], [3.038, 5.894, 14.834], [2.005, 7.99, 14.837], [4.027, 8.828, 14.136], [8.686, 7.757, 13.607], [10.71, 8.255, 18.861], [1.789, 3.836, 15.322], [7.699, 6.188, 13.545], [8.475, 5.173, 17.51], [1.862, 0.292, 17.688], [5.552, 2.16, 13.199], [9.288, 2.457, 14.007], [4.586, 5.183, 14.018], [9.003, 9.254, 19.066]]}, "notes_on_the_results": {"known_limit": "Where our DFT code holds a lanthanide's 4f shell in the core, it uses pslibrary's PAW files with an added f projector. That projector was set by agreement with VASP, so a repeat in VASP isn't wholly independent. "}, "run_times": ["melt and quench of 2 cells with the learned potential PET-MAD, 64 runs (168 atoms): 2,195 to 6,364 s each on 4 vCPUs (AMD EPYC, Intel Xeon).", "r²SCAN relaxation in our DFT code, 128 runs (168 atoms): 156 to 834 s each on 16 vCPUs (AMD EPYC, Intel Xeon).", "HSE06 single point in our DFT code, 4 runs (168 atoms): 662 to 961 s each on 16 vCPUs (AMD EPYC)."]}